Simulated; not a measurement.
{"formula": "In3Sn2", "space_group": "R-3m", "property": "plasma frequency and Fermi velocity", "method": {"name": "r²SCAN", "program": "The DFT code and BoltzTraP2 26.3.1", "known_error": "In our tests on 28 metals, its plasma frequencies missed the measured ones by 13% in the median and were mostly too high, most of all in the magnets Fe and FeSn, at 1.7 and 2.6 times the measured."}, "notes": ["BoltzTraP2 interpolated the bands from 1169 irreducible k-points. The sums over the Fermi surface are at 300 K, without spin–orbit coupling. The plasma frequency is Drude's, unscreened. All electrons are taken to have one mean free path λ, which isn't calculated. Correlations that make electrons heavier are left out.", "The remaining notes are on the crystal's structure and ground state.", "r²SCAN puts grey tin, the reference for Sn, about 0.1 eV per atom too far below white tin, the metal (against the real difference in Mehl et al., arXiv:2010.07168). So a metal's formation energy can be about 0.1 eV too high for each Sn atom, as our fit to measured intermetallics also finds, with a wide scatter. That changes its energy above the hull only where elemental Sn is a competing phase."], "values": {"plasma_frequency_eV": 9.3, "rms_fermi_velocity_1e5_m_per_s": 13.7, "resistivity_times_mean_free_path_1e-16_ohm_m2": 8.1, "lowest_plasma_frequency_eV": 8.99, "highest_plasma_frequency_eV": 9.46, "resistivity_times_mean_free_path_along_best_axis_1e-16_ohm_m2": 7.73, "resistivity_times_mean_free_path_along_worst_axis_1e-16_ohm_m2": 8.96}, "structure": {"cell": {"a": 3.342, "c": 41.536}, "sites": [["In", "3a", 0, 0, 0], ["In", "6c", 0, 0, 0.4], ["Sn", "6c", 0, 0, 0.1996]], "relaxed_in": "r²SCAN", "starting_structure": "a calculated one from the Alexandria database"}, "ground_state": {"method": "r²SCAN", "program": "dft", "energy_above_hull_meV_per_atom": 111, "magnetic_order": "none"}, "notes_on_the_results": {"notes": ["The plasma frequency is 9.46 eV in the ab plane and 8.99 along c, with a root mean square of 9.30. On their own k-mesh, these sums have 0.48 states per eV and atom at the Fermi level.", "The resistivity times λ is 7.73 × 10⁻¹⁶ Ω m² in the ab plane and 8.96 along c, with a harmonic mean of 8.10."]}, "run_times": {"this_property": ["r²SCAN single point with band energies, 2 runs (5 atoms, 361 k-points): 11 s (bands at 165 k-points) and 27 s (bands at 72 k-points) on 4 vCPUs (AMD EPYC).", "r²SCAN single point with band energies, 5 runs (5 atoms, 361 k-points): from 6 s (bands at 320 k-points) to 17 s (bands at 1,169 k-points) on 16 vCPUs, summing to 55 s.", "BoltzTraP2, band interpolation and Boltzmann transport, 4 runs (5 atoms, 7 bands): from 12 s (484 irreducible k-points) to 16 s (1,169 irreducible k-points) on 4 vCPUs (AMD EPYC), summing to 55 s.", "Together these used 21 vCPU-minutes."]}}